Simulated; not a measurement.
{"formula": "Cs2LiFe(CN)6", "space_group": "Fm-3m", "property": "electronic permittivity and Born charges", "method": {"name": "HSE06 perturbation theory, with the ions held, on the structure from r²SCAN, in its magnetic order and averaged over that order's domains", "program": "dft", "known_error": "In our tests of HSE06 on 15 magnetic insulators, beside four in which it gave no value or didn't finish, the electronic permittivity was typically 6% from the measured one, and no crystal's mean error was much over 10%, except in two compounds of Eu, whose values were 20 and 51% too high."}, "notes": ["The indices and the reflectance, at normal incidence, hold well below the gap and above the vibrations, and the polarisability is by Clausius and Mossotti's relation.", "Tensors have x along a and y in the plane of a and b, and a Born tensor is that of the atom at its site's listed position, with a row for each direction of the field.", "The structure's stability wasn't tested in HSE06.", "The remaining notes are on the crystal's structure and ground state.", "r²SCAN can choose the wrong magnetic order, or give one to a crystal that really has none."], "caution": "Some of these results are doubtful; see the notes after them.", "values": {"electronic_permittivity": 2.57, "refractive_index": 1.6, "principal_refractive_indices": [1.604, 1.604, 1.604], "birefringence": 0.0, "reflectance_below_the_gap": 0.054, "electronic_polarisability_Å3_per_formula_unit": 24.0, "electronic_permittivity_tensor": [[2.57, 0, 0], [0, 2.57, 0], [0, 0, 2.57]], "born_charges_e": [{"site": "Cs", "mean": 1.28}, {"site": "Li", "mean": 1.46}, {"site": "Fe", "mean": 0.08}, {"site": "C", "mean": 0.15, "tensor": [[0.34, 0, 0], [0, 0.05, 0], [0, 0, 0.05]]}, {"site": "N", "mean": -0.83, "tensor": [[-1.13, 0, 0], [0, -0.68, 0], [0, 0, -0.68]]}]}, "structure": {"cell": {"a": 10.53}, "sites": [["Cs", "8c", 0.25, 0.25, 0.25], ["Li", "4a", 0, 0, 0], ["Fe", "4b", 0.5, 0.5, 0.5], ["C", "24e", 0.3189, 0, 0], ["N", "24e", 0.2084, 0, 0]], "relaxed_in": "r²SCAN", "starting_structure": "a measured one from the Crystallography Open Database"}, "ground_state": {"method": "r²SCAN", "program": "dft", "energy_above_hull_meV_per_atom": 117, "magnetic_order": "ferromagnetic", "kind_of_order_is_decided_in_this_method": false}, "notes_on_the_results": {"notes": ["Where the gap without exact exchange is narrow or closed, as it is here, HSE06's electronic permittivity can be far off.", "The remaining notes are on the crystal's structure and ground state.", "Learned potentials relaxed some other structures of this formula and put them higher, and DFT didn't calculate them, so one may still be lower.", "The magnetic order is undecided, since the lowest states are too close to rank with confidence.", "The gap depends on the order: in r²SCAN and on the same k-points, another state, with opposed spins and no net moment, has a gap that is 0.13 eV wider.", "A distortion to a lower symmetry strains the crystal by up to 1.3% and shifts atoms by up to 0.03 Å, which is averaged out in the structure that is given.", "Without a U, the gap in r²SCAN of a compound with moments on an open d shell can be several times too narrow."]}, "run_times": {"this_property": ["HSE06 single point (16 atoms, 3×3×3 k-mesh, spin-polarised): 30 s on 16 vCPUs (Intel Xeon).", "HSE06 DFPT permittivity and Born charges with their ground state (16 atoms, 3×3×3 k-mesh, further k-points of its own for the field's response, spin-polarised): 5.2 min on 32 vCPUs (Intel Xeon).", "Together these used 2.9 vCPU-hours."]}}